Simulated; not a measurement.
{"formula": "CsAgTiCl6", "space_group": "P312", "property": "orbital make-up of the electronic states", "method": {"name": "r²SCAN+rVV10, with Löwdin's projections of the states", "program": "our DFT code", "known_error": "In our tests on 61 crystals, our DFT code and VASP agreed within 0.05 eV on a centre and 1 point on a share nine times in ten, but another choice of orbitals often changes a share by 10 to 60% of itself, and typically moves a centre by 0.1 eV, or by 0.3 for an early metal's d and 0.7 for a metal's p."}, "notes": ["Our DFT code projects the states on free atoms' orbitals, made orthogonal by Löwdin's method, and our own script averages over energy, so counts and shares are approximate.", "A shell's centre is the mean energy of the middle 80% of its filled states, over all its element's atoms, and its marks are the means around their 10% and 90% points. Its count includes its share of the bonds, so a formally empty shell has one too.", "Energies are from the valence-band top, and states are counted down to −12 eV, or −17 for Cs 5p, Ti 3d and Cl 3p. A shell may have gaps between its marks, so its centre is a mean and needn't be a level. Weight in a distant band can pull a mark far out, and the centre too.", "The shares of the highest filled and the lowest empty state are means over any states that are degenerate with them. Those within 0.3 eV can differ, since a flatter band nearby can outweigh that state.", "The rest of the states lies in shells that aren't named, such as most elements' outer s, or in no orbital, as between the atoms. Most metals' empty p shells aren't projected on, so their neighbours' counts and shares take in part of that weight.", "The empty d shell of Cs isn't projected on, so the other atoms' shares take in part of that weight.", "These states are calculated without spin–orbit coupling, which would split Cs 5p.", "The remaining notes are on the crystal's structure and ground state.", "r²SCAN+rVV10 puts Cu's and Ag's filled d levels too high, so such a compound's gap is typically 1 to 2 eV too narrow, and can close."], "values": {"filled_shells": {"Cs 5p": {"electrons_per_atom": 6.0, "centre_eV": -7.09, "lower_mark_eV": -7.1, "upper_mark_eV": -6.7}, "Ag 4d": {"electrons_per_atom": 9.9, "centre_eV": -1.51, "lower_mark_eV": -3.3, "upper_mark_eV": -0.1}, "Ti 3d": {"electrons_per_atom": 2.4, "centre_eV": null, "lower_mark_eV": null, "upper_mark_eV": -2.1}, "Cl 3p": {"electrons_per_atom": 5.5, "centre_eV": -2.63, "lower_mark_eV": -3.9, "upper_mark_eV": -1.0}}, "shares_within_0.3_eV_of_the_valence_band_top_percent": {"Ag 4d": 49, "Cl 3p": 48, "Ti 3d": 2, "the rest": 1}, "shares_within_0.3_eV_of_the_conduction_band_bottom_percent": {"Ti 3d": 80, "Cl 3p": 16, "Ag 4d": 1, "the rest": 3}, "shares_of_the_highest_filled_state_percent": {"Cl 3p": 50, "Ag 4d": 48, "Ti 3d": 1, "the rest": 1}, "shares_of_the_lowest_empty_state_percent": {"Ti 3d": 82, "Cl 3p": 11, "the rest": 7}}, "structure": {"cell": {"a": 6.726, "c": 7.382}, "sites": [["Cs", "1a", 0, 0, 0], ["Ag", "1d", "1/3", "2/3", 0.5], ["Ti", "1f", "2/3", "1/3", 0.5], ["Cl", "6l", 0.3919, 0.0405, 0.686]], "relaxed_in": "r²SCAN+rVV10", "starting_structure": "a calculated one from the Alexandria database"}, "ground_state": {"method": "r²SCAN+rVV10", "program": "our DFT code", "energy_above_hull_meV_per_atom": 78, "magnetic_order": "none"}, "notes_on_the_results": {"notes": ["Part of Ti 3d lies far down, among the s bands, which pull its lower mark down to −8.7 eV, and can pull its centre too, which comes out at −3.55 eV, so neither is given as a value.", "The highest energy at which Cs 5p holds most of the states is −7.03 eV, and the next band begins 2.55 eV above that.", "The remaining notes are on the crystal's structure and ground state.", "The crystal's relaxation began in space group C2 with 9 atoms in the primitive cell, and ended within 0.03 Å of the higher symmetry of space group P312."]}, "run_times": {"this_property": ["Our DFT code, r²SCAN+rVV10 single point with density of states (9 atoms, 100 k-points, 800-point k-mesh for the density of states): 52 s on 16 vCPUs (Intel Xeon)."]}}